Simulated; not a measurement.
{"formula": "RbLi(NH2)2", "space_group": "Pnma", "property": "band gap", "method": {"name": "HSE06, without phonons or spin–orbit coupling, but for the values that name the coupling", "program": "dft"}, "structure": {"cell": {"a": 7.62, "b": 3.788, "c": 11.358}, "sites": [["Rb", "4c", 0.1282, 0.25, 0.2412], ["Li", "4c", 0.3837, 0.25, 0.5004], ["N", "4c", 0.1158, 0.25, 0.9092], ["N", "4c", 0.1564, 0.25, 0.6087], ["H", "4c", 0.1247, 0.25, 0.8193], ["H", "4c", 0.2442, 0.25, 0.9354], ["H", "8d", 0.092, 0.0418, 0.5707]], "relaxed_in": "r²SCAN+rVV10", "starting_structure": "a calculated one from the Materials Project"}, "values": {"band_gap_eV": 4.11, "gap_type": "direct", "valence_top_at": "Γ", "conduction_bottom_at": "Γ", "least_direct_gap_eV": 4.11, "band_gap_with_spin_orbit_eV": 4.11}, "ground_state": {"method": "r²SCAN+rVV10", "program": "dft", "energy_above_hull_meV_per_atom": 0, "band_gap_eV": 3.17, "magnetic_order": "none"}, "notes_on_the_results": {"notes": ["Spin–orbit coupling doesn't change the gap in r²SCAN on this structure, and so is taken not to change HSE06's."], "on_the_method": {"known_error": "In our tests on crystals other than halides to which it gave 4 to 6 eV, HSE06 missed 14 measured band gaps by 0.4 eV on average, nearly always too narrow, and 28 edges of absorption by as much, either way."}}, "run_times": {"this_property": ["HSE06 single point with band energies (32 atoms, 20 k-points, bands at 8 k-points): 30 s on 16 vCPUs (AMD EPYC).", "r²SCAN single point (32 atoms, 24 k-points): 9 s on 4 vCPUs (AMD EPYC).", "r²SCAN single point (32 atoms, 120 k-points): 9 s on 16 vCPUs (AMD EPYC).", "r²SCAN single point with band energies (32 atoms, 24 k-points, bands at 70 k-points): 9 s on 16 vCPUs (AMD EPYC).", "r²SCAN single point with band energies, 2 runs (32 atoms, 24 k-points): 11 s (bands at 6 k-points) and 13 s (bands at 9 k-points) on 4 vCPUs (AMD EPYC).", "r²SCAN+SOC single point with band energies (32 atoms, 24 k-points, with a search for the band edges over many further k-points): 16 s on 16 vCPUs (AMD EPYC).", "Together these used 19 vCPU-minutes.", "Of these, the runs added for a study of the band edges with spin–orbit coupling (methods run: r²SCAN, r²SCAN+SOC) used 11 vCPU-minutes.", "A calculation may also rest on runs that weren't added for it."]}}